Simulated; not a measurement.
{"formula": "Ti2MoNi", "space_group": "Fm-3m", "property": "Bader charges", "method": {"name": "r²SCAN, with Bader's analysis of the density", "program": "our DFT code", "known_error": "In our tests on over 100 crystals, our DFT code's and VASP's mean charges of an element differed by 0.01 e in the median, and by about 0.3 e at most, in perchlorates, where our DFT code's match a calculation with all the electrons."}, "notes": ["A Bader charge is not an oxidation state: in a salt it's usually smaller, and in an alloy it also counts how the atoms share the space.", "Our own script averages the atoms' charges, and gives any maximum of the density on a bond between two like atoms of a non-metal or metalloid to those atoms.", "Electrons between the atoms, as in an electride, count as an atom's unless the density has a maximum there."], "structure": {"cell": {"a": 6.126}, "sites": [["Ti", "8c", 0.25, 0.25, 0.25], ["Mo", "4a", 0, 0, 0], ["Ni", "4b", 0.5, 0.5, 0.5]], "relaxed_in": "r²SCAN", "starting_structure": "a calculated one from the Open Quantum Materials Database"}, "values": {"mean_charges_e": {"Ti": 1.21, "Mo": -1.16, "Ni": -1.27}, "mean_basin_volumes_Å3": {"Ti": 10.1, "Mo": 20.6, "Ni": 16.6}}, "ground_state": {"method": "r²SCAN", "program": "our DFT code", "energy_above_hull_meV_per_atom": 0, "magnetic_order": "none"}, "run_times": {"this_property": ["Our DFT code, r²SCAN single point with Bader charges (4 atoms, 15×15×15 k-mesh): 10 s on 4 vCPUs (AMD EPYC)."]}}